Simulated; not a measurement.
{"formula": "CaZn2As2", "space_group": "P-3m1", "property": "vacancy", "of": {"defect": "Ca vacancy", "charge": 0}, "method": {"name": "r²SCAN supercell, relaxed in a fixed cell", "program": "dft", "known_error": "In 25 pure metals the vacancy's energy was 0.3 eV from the measured one on average and up to 1.1 eV off, and five vacancies other than O's in compounds with a gap were 0.2 to 1.1 eV too low; no alloy or metallic compound was checked, and of magnetic compounds only two oxides, whose O vacancies were 0.3 and 0.9 eV too high."}, "notes": ["It is in a supercell of 60 atoms that repeats every 10.8 Å.", "In the compound the chemical potential of Ca is at most its element's, and wherever it is lower, the vacancy costs less by as much.", "This functional tends to spread holes that may really be localised, with a distortion and a deep level, and no starting structure was made to localise a single one.", "Only the neutral defect was calculated, though in a crystal with a gap a charged one may cost less."], "caution": "Some of these results are doubtful; see the notes after them.", "structure": {"cell": {"a": 4.146, "c": 6.99}, "sites": [["Ca", "1a", 0, 0, 0], ["Zn", "2d", "1/3", "2/3", 0.3691], ["As", "2d", "1/3", "2/3", 0.7404]], "relaxed_in": "r²SCAN", "starting_structure": "a measured one from the Crystallography Open Database"}, "values": {"formation_energy_with_its_atom_put_in_its_element_eV": 3.65, "the_same_with_no_atom_moved_eV": 3.87, "element_as": "fcc Ca (space group Fm-3m)", "change_of_net_moment_muB": 0.0}, "ground_state": {"method": "r²SCAN", "program": "dft", "energy_above_hull_meV_per_atom": 0, "magnetic_order": "none"}, "notes_on_the_results": {"notes": ["Relaxing moves the nearest atoms: 6 As by under 0.01 Å; 6 Zn by 0.06 Å inwards.", "The crystal's gap in r²SCAN is 0.87 eV, and the vacancy leaves 2.0 holes in the valence band or near it. Electrons or holes crowd the band of so small a cell, and an estimate of that, 0.47 eV, has been taken off the energy. Even so, the vacancy's energy can lie 0.5 eV from a lone one's.", "A learned potential (PET-OMat) gave DFT its first guess, and found no other low minimum by pushing the atoms around this vacancy. Two further starting structures for DFT had a new bond between two of the vacancy's anions. Those gave no clearly lower form.", "The remaining notes are on the crystal's structure and ground state.", "At its size, the gap in r²SCAN is typically 20 to 40% too narrow, by our tests, and can be under half the real one."]}, "run_times": {"this_property": ["The learned potential PET-OMat, relaxations of a supercell with a vacancy (59 atoms, 1 defect position): 38 s on 16 vCPUs (AMD EPYC).", "r²SCAN relaxation in a fixed cell, 4 runs (3×3×3 k-mesh): from 29 s (59 atoms, 4 steps) to 2.6 min (59 atoms, 7 steps) on 16 vCPUs (AMD EPYC), summing to 5.8 min.", "r²SCAN single point, 8 runs (59 atoms): from 21 s (3×3×3 k-mesh) to 2.4 min (3×3×3 k-mesh, spin-polarised) on 16 vCPUs (AMD EPYC), summing to 11 min.", "r²SCAN single point, 2 runs (5 atoms): 5 s (324 k-points) and 7 s (600 k-points) on 4 vCPUs (Intel Xeon 6975P-C).", "Together these used 4.8 vCPU-hours.", "Its runs, timed or not, include those on the perfect crystal, but not any shared ones behind its element's energy."]}}